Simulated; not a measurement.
{"formula": "PdGe", "space_group": "Pnma", "property": "electric field gradients and quadrupole couplings", "method": {"name": "r²SCAN", "program": "dft", "known_error": "In our tests on 74 crystals, 83 quadrupole couplings of various elements lay typically 10% from the measured ones, and within 25% four times in five, though small ones can be far off."}, "notes": ["The gradients are for atoms at rest. Vzz is the tensor's principal value of largest size. A coupling is the size of eQVzz/h, for the isotope's tabulated quadrupole moment Q (Stone, IAEA, INDC(NDS)-0833, 2021)."], "values": {"sites": {"Pd": {"Vzz_1e21_V_per_m2": null}, "Ge": {"Vzz_1e21_V_per_m2": -6.62, "asymmetry": 0.33, "Vzz_axis": "towards a neighbouring Pd", "isotope": "73Ge", "quadrupole_coupling_size_MHz": 31.4, "highest_NQR_line_MHz": 5.18}}}, "structure": {"cell": {"a": 5.788, "b": 3.546, "c": 6.291}, "sites": [["Pd", "4c", 0.003, 0.25, 0.1913], ["Ge", "4c", 0.1857, 0.25, 0.5771]], "relaxed_in": "r²SCAN", "starting_structure": "a measured one from the Crystallography Open Database"}, "ground_state": {"method": "r²SCAN", "program": "dft", "energy_above_hull_meV_per_atom": 0, "magnetic_order": "none"}, "notes_on_the_results": {"notes": ["In 10²¹ V/m², Vzz comes out as +2.54 (asymmetry 0.15) at Pd. That isn't given as a value, since it's what is left of large parts that cancel, on which our codes have disagreed.", "By Löwdin's projections, Ge's p orbital along the axis of Vzz holds 0.97 electrons, and the two across it 0.86 each on average. These counts move charge from anions to cations, so they compare only between sites with like neighbours, and to about 0.03 electron. So small an imbalance says little about the gradient."]}, "run_times": {"this_property": ["r²SCAN single point with electric field gradients, 2 runs (8 atoms): 15 s (1,456 k-points) and 27 s (2,880 k-points) on 16 vCPUs (Intel Xeon).", "r²SCAN single point (8 atoms, 672 k-points): 38 s on 4 vCPUs (Intel Xeon).", "Together these used 14 vCPU-minutes."]}}